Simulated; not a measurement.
{"formula": "Fe2OF3", "space_group": "Amm2", "property": "band gap and magnetic moments under pressure", "method": {"name": "r²SCAN+U (U = 2.5 eV on Fe), from cells of slightly less and more volume with the shape and atoms relaxed, at 0 K", "program": "dft", "known_error": "In our tests of r²SCAN on nine mostly stiff crystals without moments, the gap's dE/d ln V was on average 1.0 eV from the measured one and its dE/dP 7 meV per GPa, though a soft crystal's error per GPa can be many times that, and those tests say nothing of a magnet's slopes."}, "notes": ["The remaining notes are on the crystal's structure and ground state.", "In our tests on five chlorides and bromides, the gap in r²SCAN with a U was up to 1.5 eV too narrow. We have tested no fluoride, whose gap may be several eV too narrow.", "r²SCAN+U can choose the wrong magnetic order, or give one to a crystal that really has none."], "caution": "Some of these results are doubtful; see the notes after them.", "values": {"gap_slope_with_pressure_meV_per_GPa": -5.3, "gap_slope_with_log_volume_eV": 0.71, "least_direct_gap_slope_with_log_volume_eV": 2.3, "log_moment_slope_with_log_volume": 0.12, "hydrostatic_bulk_modulus_GPa": 133}, "structure": {"cell": {"a": 3.099, "b": 6.84, "c": 6.568}, "sites": [["Fe", "2a", 0, 0, 0], ["Fe", "2b", 0.5, 0, 0.4594], ["O", "2a", 0, 0, 0.2927], ["F", "2a", 0, 0, 0.6869], ["F", "4e", 0.5, 0.2115, 0.9887]], "relaxed_in": "r²SCAN+U (U = 2.5 eV on Fe)", "starting_structure": "a calculated one from the Alexandria database"}, "ground_state": {"method": "r²SCAN+U", "program": "dft", "energy_above_hull_meV_per_atom": 29, "band_gap_eV": 0.81, "magnetic_order": "ferrimagnetic"}, "notes_on_the_results": {"notes": ["With 2% less and more volume (steps of 0.02 in ln V), and the shape and atoms relaxed, in the same magnetic order, the pressure changes by +2.78 and −2.54 GPa, which is a bulk modulus of 133 GPa. Each 1% of volume changes a by 0.23%, b by 0.41% and c by 0.36%.", "The r²SCAN+U gap changes by −12 meV when squeezed and by +16 meV when stretched, so dE/d ln V is 0.71 eV and dE/dP is −5.3 meV per GPa.", "The least direct gap changes by −47 meV when squeezed and by +45 meV when stretched, so its dE/d ln V is 2.30 eV and its dE/dP is −17.3 meV per GPa.", "The integral of the spin density's size, which is 1.42 μB per atom, changes by −0.25% when squeezed and by +0.24% when stretched, so d ln m/d ln V is 0.12. The net moment doesn't change.", "A slope of under 1 eV in the volume is within the method's error, so even its sign is unsure.", "The remaining notes are on the crystal's structure and ground state.", "In rougher runs, whose k-points may differ, another magnetic order lies only 2.9 meV per Fe above the one that is given, and has a gap in r²SCAN+U that is about 0.5 eV wider."]}, "run_times": {"this_property": ["r²SCAN+U relaxation in a fixed cell, 6 runs (6 atoms, 512 k-points, spin-polarised): from 11 s (2 steps) to 22 s (5 steps) on 16 vCPUs, summing to 1.7 min.", "r²SCAN+U single point with band energies, 3 runs (6 atoms, 512 k-points, bands at 68 k-points, spin-polarised): 20 to 24 s each on 4 vCPUs (AMD EPYC), summing to 68 s.", "Together these used 31 vCPU-minutes."]}}